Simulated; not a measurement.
{"formula": "TaRuIrPt", "space_group": "Pmmm", "property": "optical response and colour of a metal", "method": {"name": "r²SCAN", "program": "dft", "known_error": "In our tests on 21 metals, its reflectance near 633 nm missed the measured one by 4 percentage points in the median, but by 19 to 28 in copper, TiN and AuAl₂, and in an earlier test by 38 in VN."}, "notes": ["The spectrum is that of independent particles, without local fields or spin–orbit coupling. The free electrons' damping isn't calculated, but taken as 0.1 eV. The transitions between bands are smeared by 0.1 eV, and their lifetimes, which would smooth peaks and dips, are left out.", "A reflectance is a flat surface's at normal incidence, and the colour is that of its mirror reflection in daylight. They and ε are means over polarisations. The film is free-standing and has that mean ε, and the sunlight is AM1.5G. The sphere is far smaller than the wavelength, and a value for a range is a mean over photon energy.", "The lowest plasmon is taken as the first energy at which ε₁ rises through zero with an ε₂ under 2, or under 5 if that zero is sharp. The strongest peak of energy loss can lie far higher. Over 8 eV ε₁ often grazes zero, so the plasmon can be many eV wide, and another zero could have counted. Its energy hasn't been tested against measurement."], "values": {"unscreened_plasma_energy_of_free_electrons_eV": 5.34, "least_unscreened_plasma_energy_over_polarisations_eV": 4.83, "polarisation_of_plasmon_and_onset": "along c", "lowest_plasmon_eV": 14.21, "interband_onset_eV": null, "reflectance_percent": {"450 nm": 61, "550 nm": 61, "633 nm": 58, "650 nm": 58}, "permittivity_at_633_nm": {"ε1": 24, "ε2": 35}, "interband_ε2": {"0.5 eV": 16, "0.75 eV": 23, "1 eV": 25, "1.25 eV": 26, "1.5 eV": 24, "2 eV": 36, "3 eV": 34, "5 eV": 13}, "colour_CIELAB": {"L*": 82, "a*": -2, "b*": -1, "C*": 2}, "sunlight_absorbed_by_an_opaque_piece_percent": 41, "daylight_through_a_10_nm_film_percent": 9, "width_of_hyperbolic_range_eV": 0.0, "absorption_of_a_small_sphere_in_water_um2_per_um3": {"400 to 700 nm": 6.1, "700 to 1350 nm": 3.4}, "mean_interband_ε2_from_800_to_2500_nm": 24}, "structure": {"cell": {"a": 3.826, "b": 3.909, "c": 3.974}, "sites": [["Ta", "1a", 0, 0, 0], ["Ru", "1f", 0.5, 0.5, 0], ["Ir", "1d", 0.5, 0, 0.5], ["Pt", "1g", 0, 0.5, 0.5]], "relaxed_in": "r²SCAN", "starting_structure": "a calculated one from the Alexandria database"}, "ground_state": {"method": "r²SCAN", "program": "dft", "energy_above_hull_meV_per_atom": 1, "magnetic_order": "none"}, "notes_on_the_results": {"notes": ["The free electrons' plasma energy is 5.34 eV (4.8 along a, 5.2 along b and 5.9 along c). The plasmon is given for light polarised along c, where the crystal conducts best. That polarisation's ε₁ first rises through zero at 1.30 eV, but with an ε₂ of 22 that is too damped to count as a plasmon. The lowest zero that is sharp, or has little loss, is the plasmon at 14.21 eV.", "Up to 8 eV, the mean ε₂ of the transitions between bands has a local peak of 44 at 2.4 eV. For light polarised along c, the ε₂ of the transitions between bands is already over 1 at 0.3 eV, the lowest energy that is looked at, so no onset is given. A clear window, in which it stays under 1 just above the plasmon, is looked for only where the plasmon lies under 5 eV.", "At 633 nm, depending on the polarisation, it reflects 62% along a, 56% along b and 56% along c, a contrast of 6 points.", "Between 0.5 and 5 eV, a small sphere of it in water absorbs with its most prominent peak at 1.44 eV, where its cross-section for each volume is 4.2 μm² per μm³ and ε is 6.0 + 18i for the polarisation that absorbs most. By 5 eV that cross-section has risen further, to 35. The sphere's plasmon needs ε₁ near −3.5 and a small ε₂.", "From 0.70 eV to 1.29 eV, ε₁ is negative for one polarisation and positive for another, and that is the widest of several such stretches. But to count as hyperbolic it has to be larger in size than ε₂ in both, and no such range is 0.05 eV wide. Within that stretch it comes nearest at 0.77 eV, where ε is 8.9 + 20i along a, 0.78 + 27i along b and −18 + 42i along c."]}, "run_times": {"this_property": ["r²SCAN single point with independent-particle optics (4 atoms, 972 k-points, 72 bands, k·p interpolation between the k-points): 66 s on 4 vCPUs (AMD EPYC)."]}}